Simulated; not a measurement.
{"formula": "Sr6FeTi3O14", "space_group": "P4mm", "property": "band gap", "method": {"name": "HSE06, without phonons or spin–orbit coupling", "program": "dft", "known_error": "In our tests HSE06 and r²SCAN disagreed on which magnets are half-metals, as on Co₂MnSi and Co₂FeSi, and we have no test of one spin's gap against measurement."}, "notes": ["HSE06 exaggerates a metal's splitting of the spins, and can make a half-metal of one that really has no such gap, or no moments.", "The calculation keeps the crystal's symmetry, so it could miss a gap that needs orbitals or charges to order, or atoms to pair.", "The remaining notes are on the crystal's structure and ground state.", "r²SCAN+U can choose the wrong magnetic order, or give one to a crystal that really has none."], "caution": "The crystal's structure or ground state is in some doubt; see the notes after the results.", "values": {"band_gap_eV": 0.0, "gap_of_one_spin_eV": 2.26, "sizes_of_the_largest_moments_within_atomic_spheres_μB": {"Fe": 3.51}}, "structure": {"cell": {"a": 3.899, "c": 20.251}, "sites": [["Sr", "1a", 0, 0, 0], ["Sr", "1a", 0, 0, 0.1857], ["Sr", "1a", 0, 0, 0.3716], ["Sr", "1b", 0.5, 0.5, 0.5039], ["Sr", "1b", 0.5, 0.5, 0.6816], ["Sr", "1b", 0.5, 0.5, 0.8681], ["Fe", "1a", 0, 0, 0.588], ["Ti", "1a", 0, 0, 0.781], ["Ti", "1b", 0.5, 0.5, 0.0876], ["Ti", "1b", 0.5, 0.5, 0.284], ["O", "1a", 0, 0, 0.4934], ["O", "1a", 0, 0, 0.6827], ["O", "1a", 0, 0, 0.8773], ["O", "1b", 0.5, 0.5, 0.1856], ["O", "1b", 0.5, 0.5, 0.3803], ["O", "1b", 0.5, 0.5, 0.9908], ["O", "2c", 0.5, 0, 0.0888], ["O", "2c", 0.5, 0, 0.2825], ["O", "2c", 0.5, 0, 0.5891], ["O", "2c", 0.5, 0, 0.7798]], "relaxed_in": "r²SCAN+U (U = 2.5 eV on Fe and 1.4 eV on Ti)", "starting_structure": "a calculated one from the Materials Project"}, "ground_state": {"method": "r²SCAN+U", "program": "dft", "energy_above_hull_meV_per_atom": 3, "band_gap_eV": 0.0, "magnetic_order": "ferromagnetic", "kind_of_order_is_decided_in_this_method": false}, "notes_on_the_results": {"notes": ["It is a half-metal in HSE06: the minority spin has a gap of 2.26 eV, with the Fermi level about 1.4 eV above the gap's lower edge.", "In r²SCAN+U it is a half-metal too.", "The remaining notes are on the crystal's structure and ground state.", "The magnetic order is undecided, since the lowest states are too close to rank with confidence.", "The Fe ions lie on a symmetry axis and, by a rough count from the net moment, may have their d level partly filled, and no run started from a Jahn–Teller distortion that alternates from ion to ion. So r²SCAN+U could have missed a gap that needs such a distortion, or an order of the orbitals or charges.", "The crystal comes out as a metal with its U, which suits insulators: a U favours moments, and an order of charges or orbitals that would open a gap can be missed."]}, "run_times": {"this_property": ["HSE06 single point with band energies, 2 runs (24 atoms, 50 k-points, bands at 3 k-points, spin-polarised): 5.9 to 7.0 min each on 16 vCPUs (AMD EPYC).", "PBEsol+U single point, 2 runs (24 atoms, 16 k-points, spin-polarised): 11 to 15 s each on 4 vCPUs (AMD EPYC).", "PBEsol+U search for the lowest filling of the orbitals (24 atoms, 16 k-points, spin-polarised, light settings): 2.3 min on 4 vCPUs (AMD EPYC).", "Together these used 3.6 vCPU-hours."]}}